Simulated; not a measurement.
{"material": "A free film of polar orthorhombic (Pca2₁) HfO2 with (101) faces, 8 layers of cations thick, at its crystal's own lattice, with 2 × (H2O taken up) on each face of the cell, with 1 × (H⁺ taken off on the polarisation's positive face and H⁺ added on its negative one) in the cell", "series": ["A free film of polar orthorhombic (Pca2₁) HfO2 with (101) faces, 8 layers of cations thick, at its crystal's own lattice, with n × (H2O taken up) on each face of the cell, with 1 × (H⁺ taken off on the polarisation's positive face and H⁺ added on its negative one) in the cell. What changes is the number n.", "A free film of polar orthorhombic (Pca2₁) HfO2 with (101) faces, 8 layers of cations thick, at its crystal's own lattice, with 2 × (H2O taken up) on each face of the cell. What changes is what cancels the polarisation's bound charge.", "A free film of a compound in the phase polar orthorhombic (Pca2₁) with (101) faces, 8 layers of cations thick, at its crystal's own lattice, with 2 × (H2O taken up) on each face of the cell, with 1 × (H⁺ taken off on the polarisation's positive face and H⁺ added on its negative one) in the cell. What changes is the compound."], "method": "Plane-wave PAW DFT in VASP 6.6.1, with static nuclei and a 600 eV cutoff, on a neutral periodic film of Hf16O36H8 with 14 Å of vacuum and a dipole correction. It was cut from the crystal's r²SCAN+rVV10 structure (indexed on a cell of 5.225, 5.015 and 5.038 Å at 90.0°, 90.0° and 90.0°), with a face of 5.015 × 7.258 Å at 90.0°. Energies are on a 2×1 k-mesh that is shifted off Γ. Levels are on a 2×2 one with Γ, which can miss a band's edge, and so are HSE06's energies, as differences from r²SCAN+rVV10's. One-shot HSE06 is HSE06's energy and levels on r²SCAN+rVV10's orbitals, without self-consistency. There is no vibrational energy, substrate or electrode. The learned potential PET-MAD, with an electrostatic term of ours, relaxed 1094 arrangements of a face on 1 cut of the crystal, with the inside held, and then 42 whole films. With its steps, r²SCAN+rVV10 relaxed 3 structures, and this is the lowest that keeps the phase. The others ended +0.01 and +0.05 eV from it. No larger cell was searched, and no other phase unless the film fell into it. Every atom was free, with no symmetry. The other functionals' values are single points on that structure and on its crystal's. By our own marks, a film keeps its phase if at most a twentieth of its middle layers' bonds break, as few are new, and as vectors they lie within 0.35 Å of the crystal's on average. A bond that moves by over 1.2 Å counts as broken.", "known_errors": ["We have no measured energy for this sort of ending.", "The crystals' ionisation energies in HSE06, one-shot or self-consistent, against 9 from photoemission on oxides and GaN: 7% off on average (our mark is 10%), and 3 are too large in size; the changes between them are 71% off (mark 50%), and 24 of 27 go the right way. This missed our marks.", "A search with twice the effort, from another seed, found a lower form, by over 0.02 J/m², in 3 of 34 films with an ending or moved ions that keep their phase. The largest gain was 0.09 J/m², or 8% of their mean surface energy.", "The records give the forms so found, but a film with no such start may have missed as much.", "With hydrogen on the faces, the levels depend on which of several nearly tied arrangements is lowest. In 33 of our first 94 watered films with several forms, those within 0.1 eV of each other differed by over 0.5 eV in the vacuum's step, and by up to 1.9 eV, or 30% of an ionisation energy.", "In PBEsol, Quantum ESPRESSO's energies for each area differ from VASP's by 1.1% on average, in 82 of our bare films.", "On average over the 348 of our bare HfO2 films that had both, one-shot HSE06 differs from self-consistent HSE06 by 0.3% in the energy for each area, +0.05 eV (+0.6%) in the ionisation energy and +0.13 eV (+2.5%) in the gap.", "Another code, our DFT code, with its own PAW files, puts the polar, antipolar and tetragonal crystals' r²SCAN+rVV10 energies over the monoclinic's within 2.1 meV per cation of VASP's, and within 3.5%."], "doubts": ["Some of these results are doubtful; see the notes after them."], "thickness_at_the_crystal's_density_nm": 1.45, "r²SCAN+rVV10_phase": "Of the 81 bonds that its middle has as cut, it has broken 0, and it has made 0 new. As vectors they lie 0.04 Å from the crystal's. The coordination there is 6.8. So it keeps its phase.", "energies": {"about": "The film's energy over that of its crystal and the gases, for the area of its two faces, so it's their mean. The cell takes up 4 H2O, as free molecules at 0 K.", "surface_energy_J_per_m2": {"r²SCAN+rVV10": 0.366, "r²SCAN": 0.227, "PBEsol": 0.191, "LDA": 0.118, "one-shot HSE06": 0.228, "spread_as_percent_of_the_main_value": 68}, "the_compound's_usual_phase": "monoclinic (P2₁/c)", "the_film's_energy_over_that_phase's_crystal_and_the_gases_meV_per_cation": {"r²SCAN+rVV10": 148.6, "r²SCAN": 126.1, "PBEsol": 114.3, "LDA": 82.1, "one-shot HSE06": 136.7}, "its_own_crystal's_part_of_that_meV_per_cation": {"r²SCAN+rVV10": 44.8, "r²SCAN": 61.7, "PBEsol": 60.0, "LDA": 48.6, "one-shot HSE06": 71.9}, "coverage": "5.49 × (H2O taken up) per nm²", "energy_of_the_change_from_the_bare_film_eV": {"for": "the whole cell", "r²SCAN+rVV10": -9.105, "r²SCAN": -8.503, "PBEsol": -8.081, "LDA": -9.487, "one-shot HSE06": -7.736, "methods_agree_on_the_sign": "yes"}}, "r²SCAN+rVV10_stress": {"about": "The film's stress beyond its crystal's, as the mean of its two faces. It's positive where a face would shrink, and x is along the cell's first axis.", "surface_stress_N_per_m": {"xx": -0.53, "yy": 2.17, "xy": -0.39}}, "r²SCAN+rVV10_polarisation": {"the_crystal's_bound_charge_by_formal_charges": "0.91 e on each face of the cell (40 μC/cm²), positive on the bottom", "opposite_charge_of_the_moved_ions_e": 1, "cations'_mean_shift_against_the_anions_along_x_y_and_the_normal_A": {"in_the_crystal": [0.0, -0.199, -0.207], "in_the_film's_middle": [0.002, -0.195, -0.22]}, "about_that_shift": "The film's is the crystal's, plus the mean change in each middle cation's offset from the centre of the 8 anions that are its nearest in the unstrained crystal.", "that_shift_in_the_middle_along_the_crystal's_as_percent_of_it": 102}, "levels_eV": {"the_top's_vacuum_over_the_bottom's": {"r²SCAN+rVV10": -1.46, "r²SCAN": -1.46, "PBEsol": -1.33, "LDA": -1.29}, "about_the_edges": "Against the vacuum beside each face. The film's own edges are its last filled and first empty levels, wherever in the film they lie. The crystal's edges are those of the bulk, placed by the mean potential at the middle layers' cations, so they leave out surface states and confinement.", "the_film's_own_edges": {"r²SCAN+rVV10": {"top": {"ionisation_energy": 5.29, "electron_affinity": 0.77}, "bottom": {"ionisation_energy": 6.75, "electron_affinity": 2.24}, "gap": 4.52}, "one-shot HSE06": {"top": {"ionisation_energy": 6.06, "electron_affinity": 0.74}, "bottom": {"ionisation_energy": 7.53, "electron_affinity": 2.21}, "gap": 5.32}}, "the_crystal's_edges": {"r²SCAN+rVV10": {"top": {"ionisation_energy": 5.48, "electron_affinity": 0.57}, "bottom": {"ionisation_energy": 6.95, "electron_affinity": 2.03}, "gap": 4.91}, "one-shot HSE06": {"top": {"ionisation_energy": 6.23, "electron_affinity": 0.08}, "bottom": {"ionisation_energy": 7.7, "electron_affinity": 1.54}, "gap": 6.15}}, "change_in_the_crystal's_ionisation_energy_from_the_bare_film_as_the_faces'_mean": {"r²SCAN+rVV10": -0.57, "one-shot HSE06": -0.56, "methods_agree_on_the_sign": "yes"}}, "r²SCAN+rVV10_structure": {"about": "Coordinations are Hoppe's effective ones, with their weighted bond lengths. An anion's charge is Bader's, with its hydrogens'. A face's anions are those down to 1.2 Å under its outer layer of cations.", "space_group_within_0.05_A": "P1", "its_cut_leaves_two_like_faces": false, "the_crystal": {"coordination": 6.8, "bond_A": 2.131, "bader_charge_e": 2.66, "anions": ["4 O on 3 cations at 2.10 Å, -1.32 e", "4 O on 4 cations at 2.17 Å, -1.34 e"]}, "layers_of_cations_from_the_top": {"coordination": [6.3, 6.9, 6.8, 6.8, 6.8, 6.8, 6.8, 5.8], "bond_A": [2.113, 2.133, 2.131, 2.131, 2.13, 2.128, 2.132, 2.081], "bader_charge_e": [2.65, 2.67, 2.66, 2.66, 2.66, 2.66, 2.66, 2.64]}, "spacings_between_them_A": [1.767, 1.825, 1.806, 1.822, 1.795, 1.857, 1.73], "their_changes_from_the_crystal's_percent": [-2.5, 0.6, -0.4, 0.5, -1.0, 2.4, -4.6], "each_face's_anions_and_any_foreign_ones_inside": {"top": ["3 O on 3 cations at 2.11 Å, -1.31 e", "1 OH on 1 cation at 2.07 Å, -0.70 e", "2 OH on 2 cations at 2.19 Å, -0.70 e", "1 OH2 on 1 cation at 2.25 Å, +0.02 e"], "bottom": ["3 O on 3 cations at 2.11 Å, -1.31 e", "2 OH on 1 cation at 1.96 Å, -0.65 e", "1 OH on 2 cations at 2.14 Å, -0.68 e"]}, "cell_A": [[5.015, 0.0, 0.0], [0.0, 7.258, 0.0], [0.0, 0.0, 32.1]], "fractional_positions": {"H": "0.8734 0.2532 0.7822; 0.7832 0.7525 0.7815; 0.7073 0.5429 0.7686; 0.1092 0.9737 0.7296; 0.1003 0.5366 0.7271; 0.8878 0.3555 0.2829; 0.8894 0.9948 0.2574; 0.3917 0.5782 0.2178", "O": "0.6613 0.6786 0.7654; 0.7907 0.3325 0.7620; 0.9157 0.9747 0.7313; 0.0721 0.6094 0.7023; 0.4630 0.9967 0.7010; 0.5594 0.4832 0.6987; 0.0630 0.2340 0.6730; 0.9173 0.8524 0.6469; 0.4394 0.7399 0.6460; 0.5251 0.2456 0.6426; 0.9239 0.4917 0.6157; 0.5388 0.9916 0.5906; 0.0663 0.1120 0.5891; 0.4569 0.5077 0.5877; 0.0697 0.7514 0.5593; 0.4534 0.2510 0.5344; 0.9238 0.3738 0.5323; 0.5375 0.7651 0.5310; 0.9243 0.0103 0.5025; 0.5386 0.5092 0.4780; 0.0692 0.6325 0.4760; 0.4566 0.0247 0.4747; 0.0691 0.2696 0.4461; 0.4553 0.7681 0.4215; 0.9269 0.8891 0.4191; 0.5366 0.2851 0.4179; 0.9306 0.5270 0.3882; 0.5414 0.0268 0.3668; 0.0628 0.1461 0.3624; 0.4633 0.5416 0.3623; 0.0633 0.7867 0.3299; 0.4539 0.2822 0.3089; 0.9141 0.4390 0.3063; 0.5352 0.8022 0.3054; 0.0175 0.0822 0.2677; 0.2908 0.5687 0.2429", "Hf": "0.7210 0.2207 0.7036; 0.7039 0.7547 0.6977; 0.2704 0.4739 0.6495; 0.2628 0.0070 0.6417; 0.7290 0.7319 0.5926; 0.7291 0.2668 0.5849; 0.2652 0.9903 0.5362; 0.2648 0.5253 0.5287; 0.7289 0.2504 0.4796; 0.7290 0.7837 0.4718; 0.2641 0.5104 0.4230; 0.2628 0.0422 0.4165; 0.7319 0.7674 0.3649; 0.7221 0.3003 0.3589; 0.2767 0.0246 0.3129; 0.2910 0.5631 0.3032"}}, "notes_on_the_results": {"doubts": ["The bare film that its change counts from is only metastable, 0.27 J/m² over one that has left the phase, in r²SCAN+rVV10."]}, "run_times": ["a crystal's r²SCAN+rVV10 relaxation in VASP, with steps from PET-MAD (12 atoms): 430 s on 8 vCPUs (AMD EPYC).", "a search of the faces with the learned potential PET-MAD, 5 runs (48 to 60 atoms): 256 to 813 s each on 16 vCPUs (AMD EPYC, Intel Xeon).", "a film's r²SCAN+rVV10 relaxation in VASP, with steps from PET-MAD, 7 runs (48 to 60 atoms): 435 to 1,455 s each on 16 vCPUs (AMD EPYC, Intel Xeon).", "relaxations with the learned potential PET-MAD, 5 runs (48 to 60 atoms): 37 to 105 s each on 8 vCPUs (AMD EPYC, Intel Xeon).", "a film's single points in VASP, in r²SCAN+rVV10, r²SCAN, PBEsol and the LDA, with Bader's charges by critic2, 2 runs (48 to 60 atoms): 699 to 842 s each on 16 vCPUs (AMD EPYC, Intel Xeon).", "a film's one-shot HSE06 single point in VASP, after one in r²SCAN+rVV10, 2 runs (48 to 60 atoms): 461 to 1,123 s each on 16 vCPUs (AMD EPYC, Intel Xeon).", "a crystal's single points in VASP, in r²SCAN+rVV10, r²SCAN, PBEsol and the LDA, with Bader's charges by critic2, 2 runs (12 atoms): 183 to 257 s each on 8 vCPUs (AMD EPYC).", "a crystal's one-shot HSE06 single point in VASP, after one in r²SCAN+rVV10, 3 runs (12 atoms): 124 to 227 s each on 8 vCPUs (AMD EPYC).", "a crystal's r²SCAN+rVV10 relaxation in VASP, with steps from PET-MAD (12 atoms): 473 s on 16 vCPUs (AMD EPYC).", "a crystal's single points in VASP, in r²SCAN+rVV10, r²SCAN, PBEsol and the LDA, with Bader's charges by critic2 (12 atoms): 176 s on 16 vCPUs (AMD EPYC).", "a film's HSE06 single point in VASP, after one in r²SCAN+rVV10 (48 atoms): 3,034 s on 32 vCPUs (Intel Xeon).", "a crystal's HSE06 single point in VASP, after one in r²SCAN+rVV10 (12 atoms): 751 s on 32 vCPUs (AMD EPYC).", "a molecule's r²SCAN+rVV10 relaxation in VASP, and its single points in the other functionals (3 atoms): 457 s on 16 vCPUs (AMD EPYC)."]}